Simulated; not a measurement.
{"property": "capture of carriers at a defect's level", "host": "silicon", "formula": "Si", "space_group": "Fd-3m", "defect": "a vacancy of Si next to an interstitial H", "symbol": "v_Si–H_i", "level": "(0/-1)", "series": ["Capture at the levels of v_Si–H_i in silicon", "Capture at the (0/-1) level of v_Si in silicon, alone and with a neighbouring defect", "Capture at the (0/-1) level of H_i in silicon, alone and with a neighbouring defect"], "method": "Every value is calculated by DFT, and not measured, in our plane-wave PAW DFT code. Each is under its method's name: the screened hybrid HSE06; DD-r²SCAN, which is r²SCAN with a share of 1/ε∞ = 0.089 of unscreened exact exchange; the middle-range hybrid HISS; or plain r²SCAN, whose gap is too narrow. The cell has 216 sites, on r²SCAN's lattice, with a shifted 2×2×2 k-mesh and smooth cutoffs centred on 480 eV (HSE06 and HISS) and 510 eV (DD-r²SCAN and r²SCAN). Each charge's start came from a search of many sites, shapes and spins in r²SCAN and HSE06, on an earlier build. HSE06 relaxed those starts. To find two states that a downhill path joins, one charge's structure is then given the other charge and relaxed. Each method relaxed both states at those spins, and followed each along the line through the minima, with closed shells kept unpolarised. Lower electronic states were searched for at both minima's structures, and not at the other points. The points take a looser SCF tolerance than the default, which moved a test's energy by under 0.2 meV. Where the carrier leaves its orbital on the defect, the difference of the two curves is extended as a straight line. Levels have Kumagai and Oba's correction (Phys. Rev. B 89, 195205), and count from that method's own band edges. Cross-sections follow Alkauskas, Yan and Van de Walle (Phys. Rev. B 90, 075202), on each method's anharmonic curves. All take HSE06's electron–phonon coupling with the bands within 26 meV of the edge, uncorrected for the cell's charge, and a point charge's Sommerfeld factor at HSE06's harmonic mean mass. That analysis is by our own code. There is no spin–orbit coupling, dispersion term, vibrational entropy or narrowing of the gap by vibrations.", "lab_check": {"result": "This kind missed most of the marks that were set before it was compared with measurements. Only its levels passed. The figures are HSE06's, mostly for Si, Ge and GaN, and no gate oxide or silicon nitride was checked.", "levels": "Passed in HSE06 and DD-r²SCAN, and missed in the other two. 55 of 57 were found, and missed by 0.13 eV on average (10% of the gap), and by up to 0.67. DD-r²SCAN's missed by 0.13, HISS's by 0.18 and r²SCAN's by 0.28. Differences within a host missed by 0.14 eV, which is 90% of their mean size, though those over 0.2 eV had the right sign in 93% of pairs. The only three in oxides (Ga₂O₃ and ZnO) were all about 0.4 eV too shallow (34 to 71% of their depth). HSE06's gaps of GaN and AlN are 8% too narrow, and the other hybrids' 5 to 16% too wide. Oxides' gaps may be further off.", "relaxation_energies": "Missed. 20 were too large by 0.17 eV on average (53% of the measured mean), as an offset and not a factor, and the other hybrids' were larger still. In GaN about 0.07 eV of that comes from how the measured ones are defined. Changes within a host were good to 28%, and those over 0.1 eV had the right sign in 96% of pairs. Ten phonon energies were 37% too low, largely as they leave out the ions beyond the cell.", "light": "Missed. All 16 energies were too low, by 0.45 eV on average (17%; DD-r²SCAN's missed by 12% and HISS's by 11%) and by up to 1.3 in ZnO, though changes over 0.2 eV within a host all had the right sign. Ten widths in GaN were within 11% on average, but their order was unreliable.", "cross_sections": "Missed badly. 30 of 44 got a value. The 16 that release under three times their relaxation energy were off by a median factor of 10, and by up to 10⁵. The other 14 were off by a median factor of about 6,000, and by up to 10¹⁰ or more, nearly all too low, as were all 7 at attractive centres.", "barriers": "Missed. The cross-sections' own had a value for only 11, which missed by 0.02 eV on average, or as much as their size. Of the 16 classical barriers on the curves, 8 were under 0.1 eV, and the rest were 0.12 to 2.3 eV. So a high barrier or a small cross-section here doesn't show that the real capture is slow."}, "known_error": "A random sample, of 69 levels of 25 defects, was repeated in HSE06 in a cell about twice as large, at one k-point. In gaps over 2 eV the levels moved by 0.3% of the gap on average, the relaxation energies by 1.5% of their mean and the barriers by 5% of theirs. In narrower gaps those were 1.3%, 7% and 27%, the last mostly in a few cases. Cross-sections typically moved under twofold, but at worst by over 10⁵ (in Ge). By the later, fuller set of those repeats, about one in nine distances between the minima, and one in seven Huang–Rhys factors, moved by 10% or more. Searching 26 crossings in all coordinates changed their barriers by about 20% of their mean, and lowered 5 by over 0.1 eV. In a small cell, VASP's HSE06 repeated 172 sums of the two relaxation energies to 0.3% of their mean in the wider gaps, and to 0.5% in the narrower. In one more it ended in another electronic state, and was 55% higher. A barrier that rests on an extended curve is rough. Searching 61 defects again, with three times the random moves, found a lower state at 7 of their 183 stable charges (4%).", "definitions": "Q is the mass-weighted distance along the straight line from the higher charge's minimum (x = 0) to the lower's (x = 1). A charge's relaxation energy is its energy at the other's structure above its own minimum. Its phonon energy is from the cell's curvature along Q about that minimum, and its Huang–Rhys factor counts the phonons in its relaxation. A barrier on the curves is the least classical energy at which the two states meet, with the carrier at its band's edge. Tunnelling or a crossing off the line can make a real activation energy far lower, and a repulsive centre's field adds to it. Marcus's is (released − λ)²/4λ, for the mean relaxation energy λ, where the two are within twofold. A capture is inverted if it releases more than the final charge's relaxation energy. Light's energies are vertical ones, between the level and that band's edge. They're given where they lie in the gap and both charges keep the carrier on the defect, and don't show that it glows. A width is at half height, for a Gaussian. It takes one vibration along the line for all those in the cell, and so is narrower than they would give wherever soft and stiff ones both take part. A cross-section is for direct capture by many phonons alone, into one final structure, and is the coefficient over √(3kT/m), with the density-of-states mass. It leaves out capture through excited or hydrogen-like states, other vibrations, Auger capture and light, so a real one can be far larger. The carrier is taken to be in its band, though many oxides trap holes by themselves. A host's atom between the sites, with an empty site beside it, has sometimes just swung aside by about 1 Å, with its bonds whole. A small v is a vacancy.", "notes_with_values_in_HSE06_unless_they_name_another_method": ["Some of these results are doubtful; see the notes after them."], "band_gap_eV": {"HSE06": 1.14, "DD-r²SCAN": 1.15, "HISS": 1.42, "r²SCAN": 0.77}, "level_above_valence_band_eV": {"HSE06": 0.79, "DD-r²SCAN": 0.73, "HISS": 0.96, "r²SCAN": 0.55}, "distance_between_the_minima_u½Å": {"HSE06": 3.73, "DD-r²SCAN": 3.45, "HISS": 3.76, "r²SCAN": 3.23}, "longest_move_of_an_atom_Å": {"HSE06": 0.29, "DD-r²SCAN": 0.27, "HISS": 0.31, "r²SCAN": 0.26}, "states": [{"charge": 0, "net_spin_μB": 1, "structure_in_HSE06": "One H lies between the sites, with 1 Si at 1.49 Å. A 4-fold site of Si is empty, 1.06 Å from the H.", "relaxation_energy_eV": {"HSE06": 0.22, "DD-r²SCAN": 0.18, "HISS": 0.14, "r²SCAN": 0.17}, "phonon_energy_meV": {"HSE06": 14, "DD-r²SCAN": 14, "HISS": 14, "r²SCAN": 13}, "Huang_Rhys_factor": {"HSE06": 16.0, "DD-r²SCAN": 13.0, "HISS": 9.7, "r²SCAN": 13.0}}, {"charge": -1, "net_spin_μB": 2, "structure_in_HSE06": "One H lies between the sites, with 1 Si at 1.48 Å. A 4-fold site of Si is empty, 1.03 Å from the H.", "relaxation_energy_eV": {"HSE06": 0.25, "DD-r²SCAN": 0.22, "HISS": 0.29, "r²SCAN": 0.19}, "phonon_energy_meV": {"HSE06": 14, "DD-r²SCAN": 14, "HISS": 14, "r²SCAN": 14}, "Huang_Rhys_factor": {"HSE06": 18.0, "DD-r²SCAN": 16.0, "HISS": 20.0, "r²SCAN": 14.0}}], "electron_capture": {"reaction": "v_Si–H_i(0) + e⁻ → v_Si–H_i(-1)", "centre": "neutral", "energy_released_eV": {"HSE06": 0.35, "DD-r²SCAN": 0.42, "HISS": 0.46, "r²SCAN": 0.23}, "barrier_rests_on_an_extended_curve_in": "HSE06 and r²SCAN", "barrier_on_the_curves_eV": {"HSE06": 0.01, "DD-r²SCAN": 0.06, "HISS": 0.04, "r²SCAN": 0.0}, "Marcus's_barrier_eV": {"HSE06": 0.01, "DD-r²SCAN": 0.06, "r²SCAN": 0.0}, "emitted_light_eV": {"HSE06": 0.1, "DD-r²SCAN": 0.19, "HISS": 0.18}, "its_width_at_0_K_eV": {"DD-r²SCAN": 0.12, "HISS": 0.14}, "absorbed_light_that_frees_the_carrier_eV": {"HSE06": 0.58, "DD-r²SCAN": 0.59, "HISS": 0.6, "r²SCAN": 0.39}, "no_cross_section": "No usable electron–phonon coupling was obtained."}, "hole_capture": {"reaction": "v_Si–H_i(-1) + h⁺ → v_Si–H_i(0)", "centre": "attractive", "energy_released_eV": {"HSE06": 0.79, "DD-r²SCAN": 0.73, "HISS": 0.96, "r²SCAN": 0.55}, "barrier_rests_on_an_extended_curve_in": "HSE06, DD-r²SCAN and r²SCAN", "barrier_on_the_curves_eV": {"HSE06": "0.4 to over 2.5, by where the extension begins", "DD-r²SCAN": "0.4 to over 2.5, by where the extension begins", "HISS": "not found, as the level stops moving", "r²SCAN": 0.31}, "Marcus's_barrier_eV": {"HSE06": 0.32, "DD-r²SCAN": 0.35, "r²SCAN": 0.19}, "emitted_light_eV": {"HSE06": 0.56, "DD-r²SCAN": 0.56, "HISS": 0.82, "r²SCAN": 0.38}, "absorbed_light_that_frees_the_carrier_eV": {"HSE06": 1.04, "DD-r²SCAN": 0.96, "HISS": 1.25, "r²SCAN": 0.74}, "doubts_on_the_cross_section": "An attractive centre often captures much faster through its hydrogen-like states.", "direct_multiphonon_cross_section_at_300_K_cm²": {"r²SCAN": 1.6e-17}, "in_HSE06": {"coupling_eV_per_u½Å": 0.011, "coupling_taken_at": "v_Si–H_i(0)", "Sommerfeld_factor_at_300_K": 6.9}}, "agreement_between_methods": {"the_level_lies": {"in the gap's upper half": "HSE06, DD-r²SCAN, HISS and r²SCAN"}, "the_electron's_capture_is": {"inverted": "HSE06, DD-r²SCAN, HISS and r²SCAN"}, "the_hole's_capture_is": {"inverted": "HSE06, DD-r²SCAN, HISS and r²SCAN"}, "range_of_λ_among_the_hybrids_as_percent_of_its_mean": 18}, "atoms_in_HSE06": {"orbital_that_takes_the_carrier": "By Löwdin's projections at x = 0.5 and one k-point, which can make like atoms differ, it has 29% on Si2 (mostly p) and 24% on Si3 (mostly p), and 9% on the half of the atoms that is furthest from the defect.", "bonds_and_near_distances_that_change_most_Å_from_0_to_-1": ["Si2–Si3 2.962 → 3.490", "Si2–Si4 3.724 → 3.487", "Si4–Si3 3.724 → 3.489", "Si5–Si3 2.497 → 2.376", "Si6–Si2 2.497 → 2.376", "Si6–Si8 2.437 → 2.374", "Si9–Si5 2.437 → 2.374", "Si4–Si7 2.340 → 2.376", "Si8–Si10 2.402 → 2.366"], "shortest_distances_between_a_vacancy's_neighbours_Å": ["Si–Si 2.96 → 3.49 (3.85 in the perfect crystal)", "Si–Si 3.72 → 3.49 (3.85 in the perfect crystal)", "Si–Si 3.72 → 3.49 (3.85 in the perfect crystal)", "Si–Si 3.87 → 3.88 (3.85 in the perfect crystal)", "Si–Si 3.87 → 3.88 (3.85 in the perfect crystal)", "Si–Si 4.05 → 3.88 (3.85 in the perfect crystal)"], "columns": "atom | place at x = 0, in Å from the defect's middle | move to x = 1, in Å | moments at x = 0 and 1, in μB", "nearest_atoms": ["H1 | -0.28 -0.28 0.36 | -0.04 -0.04 -0.13 | 0.02 0.03", "Si1 | -1.17 -1.17 1.13 | 0.00 0.00 -0.04 | 0.01 0.02", "Si2 | 1.35 -0.75 -1.77 | 0.21 -0.16 0.13 | 0.03 0.34", "Si3 | -0.75 1.35 -1.77 | -0.16 0.21 0.12 | 0.03 0.34", "Si4 | 1.69 1.69 1.03 | -0.13 -0.13 -0.20 | 0.47 0.34", "Si5 | -2.24 2.80 -0.39 | -0.14 0.15 0.00 | 0.00 0.05", "Si6 | 2.80 -2.24 -0.39 | 0.15 -0.14 0.00 | 0.00 0.05", "Si7 | 0.28 2.99 2.37 | 0.02 -0.05 -0.08 | 0.04 0.05", "Si8 | 4.24 -3.69 -1.70 | 0.09 -0.08 -0.01 | 0.00 0.03", "Si9 | -3.69 4.24 -1.70 | -0.08 0.09 -0.01 | 0.00 0.03", "Si10 | 5.66 -5.11 -0.37 | 0.05 -0.05 0.01 | 0.00 0.01"]}, "curves_in_HSE06": {"columns": "x | Q in u½Å | the cell's energy in eV above its own minimum, of v_Si–H_i(0) | of v_Si–H_i(-1). Brackets mark a point that the curve leaves out, as one charge's electrons are changing their state there or before it, and a dash one that wasn't obtained.", "points": ["-1.78 | -6.62 | 2.704 | –", "-1.47 | -5.46 | 1.488 | –", "-1.10 | -4.11 | 0.677 | (1.268)", "-0.68 | -2.54 | 0.209 | (0.778)", "0.00 | 0.00 | 0.000 | 0.254", "0.25 | 0.93 | 0.019 | 0.144", "0.50 | 1.86 | 0.072 | 0.066", "0.75 | 2.79 | 0.152 | 0.017", "1.00 | 3.73 | (0.224) | 0.000", "1.71 | 6.36 | (0.291) | 0.194", "2.21 | 8.24 | – | 0.632", "2.74 | 10.21 | – | 1.419", "3.28 | 12.23 | – | 2.619"]}, "host_crystal": {"primitive_cell_Å": ["0.0000 2.7221 -2.7221", "-2.7221 -2.7221 0.0000", "0.0000 2.7221 2.7221"], "supercell_matrix": [[-3, -6, -3], [-3, 0, 3], [-3, 0, -3]], "nearest_image_Å": 16.3, "means_over_directions_in_HSE06": {"optical_permittivity": 11.22, "static_permittivity": 11.2}, "masses_of_one_band_and_valley_in_HSE06": {"electron": {"density_of_states": 0.32, "harmonic_mean": 0.26}, "hole": {"density_of_states": 0.57, "harmonic_mean": 0.22}}}, "notes_on_the_results": {"notes_with_values_in_HSE06_unless_they_name_another_method": ["v_Si–H_i(-1) has parallel spins that are shared among several atoms, which a hybrid's single determinant may favour too much.", "In the search for starts v_Si–H_i(-1) had another spin within 0.1 eV, so its spin is undecided.", "In HSE06 and DD-r²SCAN the range of the hole's barrier includes an extension from a point at which two orbitals seem to mix, which tends to be too high.", "In HSE06, DD-r²SCAN, HISS and r²SCAN the carrier changes its orbital on the defect between the minima. The curves keep to one orbital, so barriers beyond that change are less sure.", "In HISS the level stops moving along the line before it reaches the valence band. An excited state, which an extended curve may follow, or other motions could still take it there, so this doesn't show that holes are captured slowly."]}, "run_times": ["HSE06 relaxation and search for lower electronic states in our DFT code, 3 runs (216 atoms): 44 to 66 s each on one H200.", "HSE06 in our DFT code: both charges' relaxations, the points of both curves, and the searches for lower electronic states (216 atoms): 543 s on one H200.", "HSE06 relaxation of the perfect supercell, and band edges in the primitive cell, in our DFT code (216 atoms): 28 s on one H200.", "HSE06 electron–phonon couplings with the band edges in our DFT code (216 atoms): 622 s on one H200.", "DD-r²SCAN in our DFT code: both charges' relaxations, the points of both curves, and the searches for lower electronic states (216 atoms): 821 s on one H200.", "DD-r²SCAN relaxation of the perfect supercell, and band edges in the primitive cell, in our DFT code (216 atoms): 21 s on one H200.", "HISS in our DFT code: both charges' relaxations, the points of both curves, and the searches for lower electronic states (216 atoms): 606 s on one H200.", "HISS relaxation of the perfect supercell, and band edges in the primitive cell, in our DFT code (216 atoms): 29 s on one H200.", "r²SCAN in our DFT code: both charges' relaxations, the points of both curves, and the searches for lower electronic states (216 atoms): 3,414 s on 32 vCPUs (AMD EPYC).", "r²SCAN relaxation of the perfect supercell, and band edges in the primitive cell, in our DFT code (216 atoms): 48 s on 32 vCPUs (AMD EPYC)."]}